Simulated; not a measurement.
{"formula": "Ti4W", "space_group": "P2_1/m", "property": "electric field gradients and quadrupole couplings", "method": {"name": "r²SCAN", "program": "dft", "known_error": "In our tests on 74 crystals, none a known magnet or with a U, 83 quadrupole couplings lay typically 10% from the measured ones, but small ones can be far off, and in four salts with nearly degenerate d orbitals Fe's Mössbauer splittings were mostly 1.6 to 3 times too large."}, "notes": ["The gradients are for atoms at rest. Vzz is the tensor's principal value of largest size. A coupling is the size of eQVzz/h, for the isotope's tabulated quadrupole moment Q (Stone, IAEA, INDC(NDS)-0833, 2021). A site's number counts its element's sites in the structure's order.", "Spin–orbit coupling is left out, which can move the gradients at and beside W. In our tests it moved some heavy elements' by next to nothing, and Bi's in Bi₂Se₃ by over half.", "We haven't compared a gradient at W with measurement, so the known error doesn't cover it.", "The gradients are those of the magnetic state, whose order, uneven filling of the orbitals or slight distortion can give a site a gradient or an asymmetry that the structure's symmetry forbids. Where it makes a site's atoms differ, the largest is given. An NQR line leaves out the hyperfine field of that order, which would split it."], "caution": "Some of these results are doubtful; see the notes after them.", "values": {"sites": {"Ti1": {"Vzz_1e21_V_per_m2": 1.03, "asymmetry": 0.2, "Vzz_axis": "at 64° to its shortest bond (to W)", "isotope": "49Ti", "quadrupole_coupling_size_MHz": 6.12, "highest_NQR_line_MHz": 1.31}, "Ti2": {"Vzz_1e21_V_per_m2": -0.53, "asymmetry": 0.58, "Vzz_axis": "at 23° to its shortest bond (to W)", "isotope": "49Ti", "quadrupole_coupling_size_MHz": 3.2, "highest_NQR_line_MHz": 0.66}, "Ti3": {"Vzz_1e21_V_per_m2": -1.63, "asymmetry": 0.59, "Vzz_axis": "towards a neighbouring Ti", "isotope": "49Ti", "quadrupole_coupling_size_MHz": 9.73, "highest_NQR_line_MHz": 2.01}, "Ti4": {"Vzz_1e21_V_per_m2": -2.48, "asymmetry": 0.25, "Vzz_axis": "along its bonds to Ti and W", "isotope": "49Ti", "quadrupole_coupling_size_MHz": 14.8, "highest_NQR_line_MHz": 3.15}, "W": {"Vzz_1e21_V_per_m2": 18.2, "asymmetry": 0.55}}}, "structure": {"cell": {"a": 5.234, "b": 4.623, "c": 7.104, "beta": 100.97}, "sites": [["Ti", "2e", 0.0418, 0.25, 0.3518], ["Ti", "2e", 0.2837, 0.25, 0.7356], ["Ti", "2e", 0.4583, 0.25, 0.1443], ["Ti", "2e", 0.8608, 0.25, 0.9261], ["W", "2e", 0.6492, 0.25, 0.541]], "relaxed_in": "r²SCAN", "starting_structure": "a calculated one from the Alexandria database"}, "ground_state": {"method": "r²SCAN", "program": "dft", "energy_above_hull_meV_per_atom": 81, "magnetic_order": "antiferromagnetic", "kind_of_order_is_decided_in_this_method": false}, "notes_on_the_results": {"notes": ["At W, a coarser mesh of k-points may change the gradient by up to a quarter, or by 0.04 × 10²¹ V/m² where it is small.", "The remaining notes are on the crystal's structure and ground state.", "The magnetic order is undecided, since the lowest states are too close to rank with confidence. Only some starts reach its moments, and DFT often gives such a metal moments that the real one lacks, so this one's may not be real."]}, "run_times": {"this_property": ["r²SCAN single point with electric field gradients, 2 runs (20 atoms, spin-polarised): 78 s (280 k-points) and 2.7 min (576 k-points) on 16 vCPUs (AMD EPYC)."]}}